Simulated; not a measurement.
{"formula": "BaCd2As2", "space_group": "P-3m1", "property": "point defect", "of": {"defect": "interstitial H"}, "method": {"name": "HSE06 supercell at one k-point, with the atoms held where r²SCAN+rVV10 left them after a search in PBEsol, and corrected for its size", "program": "VASP 6.6.1, with our DFT code for the band gap and the permittivities, and pydefect 0.10.1 for the correction", "known_error": "Hydrogen's levels were 0.09 eV from measured ones on average in eight semiconductors."}, "notes": ["Charges from +1 to −1 were calculated, in a supercell of 50 atoms whose images lie 11.0 Å apart. There, at one mean-value k-point, away from Γ, VASP relaxed ten defect structures with PBEsol, and then, with r²SCAN+rVV10, the best at each charge that the defect held. A relaxation stops, often at its first step in the second functional, once it is predicted to gain under 4 meV more in the first or 8 meV in the second, and that gain is counted. One that runs out of steps may have up to 50 meV left. The size correction (after Kumagai and Oba) uses a static permittivity of 19 to 23 by axis.", "Only its likeliest places were calculated, so a lower one may have been missed. Only the nearest neighbours are listed, so longer bonds may be left out."], "caution": "The crystal's structure or ground state is in some doubt; see the notes after the results.", "values": {"host_band_gap_eV": 0.98, "stable_charges": [1, -1], "transition_levels": [{"charges": "+1/-1", "above_valence_band_eV": 0.63, "below_conduction_band_eV": 0.36}]}, "structure": {"cell": {"a": 4.521, "c": 7.688}, "sites": [["Ba", "1a", 0, 0, 0], ["Cd", "2d", "1/3", "2/3", 0.3708], ["As", "2d", "1/3", "2/3", 0.7367]], "relaxed_in": "r²SCAN+rVV10", "starting_structure": "a calculated one from the Materials Project"}, "ground_state": {"method": "r²SCAN+rVV10", "program": "our DFT code", "energy_above_hull_meV_per_atom": 0, "magnetic_order": "none"}, "notes_on_the_results": {"notes": ["VASP then ran HSE06 on two of the defect's structures and on the perfect cell, with the atoms held. Those are the states that were stable in r²SCAN or might become so, and the hybrid hasn't tested any other charge. The valence-band top is the perfect cell's highest level, moved by r²SCAN's step from its k-point to the true top, and the gap of 1.0 eV is HSE06's by our DFT code.", "As the Fermi level rises through the gap, the defect's charge goes from +1 to −1. (+1/−1) lies 0.63 eV above the valence-band top and 0.36 eV below the conduction-band bottom. It takes more than one electron at once (negative U), and there the charge 0 lies 0.35 eV higher by a hydrogen-like estimate.", "Counting from the valence-band top, the study from r²SCAN+rVV10's energies, in the same gap, has (+1/−1) at 0.54 eV.", "At a charge of +1, it has 1 As at 1.57 Å. At a charge of −1, it has 1 Cd at 2.13 Å and 3 Ba at 2.51 to 2.54 Å.", "The remaining notes are on the crystal's structure and ground state.", "Learned potentials relaxed some other structures of this formula and put them higher, and DFT didn't calculate them, so one may still be lower.", "At its size, the gap in r²SCAN+rVV10 is typically 20 to 40% too narrow, by our tests, and can be under half the real one."]}, "run_times": {"this_property": ["Our DFT code, r²SCAN single point, 2 runs (5 atoms): 4 s (75 k-points) and 6 s (320 k-points) on 4 vCPUs (AMD EPYC).", "Our DFT code, r²SCAN single point with band energies, 5 runs (5 atoms, 196 k-points): from 5 s (bands at 6 k-points) to 11 s (bands at 118 k-points) on 4 vCPUs (AMD EPYC), summing to 35 s.", "Our DFT code, HSE06 single point with band energies (5 atoms, 144 k-points, bands at 1 k-point): 22 s on 16 vCPUs (AMD EPYC).", "Our DFT code, r²SCAN single point with band energies (5 atoms, 196 k-points, bands at 4 k-points): 13 s on 4 vCPUs (Intel Xeon).", "Our DFT code, r²SCAN DFPT Γ-point phonons, permittivity and Born charges with their ground state (5 atoms, 320 k-points, 845-point k-mesh for the density and further k-points of its own for the field's response): 42 s on 16 vCPUs (AMD EPYC).", "pydefect, finite-size charge corrections, 12 runs: 1 to 3 s each on 4 vCPUs, summing to 28 s.", "Its runs, timed or not, include those on the perfect crystal, and the semilocal search for the defect's structures."]}}